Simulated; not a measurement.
{"formula": "Ba2MnS4", "space_group": "I4/mmm", "property": "magnetic moments under pressure", "method": {"name": "r²SCAN+rVV10, from cells of slightly less and more volume with the shape and atoms relaxed, at 0 K", "program": "dft", "known_error": "In our tests of r²SCAN on three strongly magnetic metals, the net moment's fall with pressure was within 12% of the measured one in two of them, but three times too small in YFe₂, and in 29 crystals whose d ln m/d ln V was 1 or more, another meta-GGA found no magnetic order in half, and typically differed by a factor of two in the rest."}, "notes": ["The remaining notes are on the crystal's structure and ground state.", "Without a U, r²SCAN+rVV10 can turn an insulating sulfide or selenide with moments into a metal, as r²SCAN did GaV₄S₈ in our tests, though most such metals had no gap in HSE06 either.", "r²SCAN+rVV10 can give a metal moments that are too large, or that the real one lacks, and can choose the wrong order."], "values": {"log_moment_slope_with_log_volume": 0.76, "hydrostatic_bulk_modulus_GPa": 53.9}, "structure": {"cell": {"a": 4.719, "c": 15.455}, "sites": [["Ba", "4e", 0, 0, 0.3587], ["Mn", "2a", 0, 0, 0], ["S", "4c", 0, 0.5, 0], ["S", "4e", 0, 0, 0.1568]], "relaxed_in": "r²SCAN+rVV10", "starting_structure": "a calculated one from the Alexandria database"}, "ground_state": {"method": "r²SCAN+rVV10", "program": "dft", "energy_above_hull_meV_per_atom": 57, "magnetic_order": "ferromagnetic"}, "notes_on_the_results": {"notes": ["With 2% less and more volume (steps of 0.02 in ln V), and the shape and atoms relaxed, in the same magnetic order, the pressure changes by +1.14 and −1.02 GPa, which is a bulk modulus of 53.9 GPa. Each 1% of volume changes a by 0.37% and c by 0.26%.", "The integral of the spin density's size, which is 0.61 μB per atom, changes by −1.44% when squeezed and by +1.60% when stretched, so d ln m/d ln V is 0.76. The net moment changes by +0.019 and −0.027 μB per formula unit."]}, "run_times": {"this_property": ["r²SCAN+rVV10 relaxation in a fixed cell, 7 runs (7 atoms, 512 k-points, spin-polarised): from 8 s (1 step) to 20 s (4 steps) on 16 vCPUs (AMD EPYC), summing to 94 s."]}}